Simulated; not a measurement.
{"formula": "Co2WGa", "space_group": "P4/mmm", "property": "electric field gradients and quadrupole couplings", "method": {"name": "r²SCAN", "program": "dft", "known_error": "In our tests on 74 crystals, none a known magnet or with a U, 83 quadrupole couplings lay typically 10% from the measured ones, but small ones can be far off, and in four salts with nearly degenerate d orbitals Fe's Mössbauer splittings were mostly 1.6 to 3 times too large."}, "notes": ["The gradients are for atoms at rest. Vzz is the tensor's principal value of largest size. A coupling is the size of eQVzz/h, for the isotope's tabulated quadrupole moment Q (Stone, IAEA, INDC(NDS)-0833, 2021).", "Spin–orbit coupling is left out, which can move the gradients at and beside W. In our tests it moved some heavy elements' by next to nothing, and Bi's in Bi₂Se₃ by over half.", "We haven't compared a gradient at W with measurement, so the known error doesn't cover it.", "The gradients are those of the magnetic state, whose order, uneven filling of the orbitals or slight distortion can give a site a gradient or an asymmetry that the structure's symmetry forbids. Where it makes a site's atoms differ, the largest is given. An NQR line leaves out the hyperfine field of that order, which would split it.", "The remaining notes are on the crystal's structure and ground state.", "r²SCAN puts the magnetic metals Cr, Fe and Co too low in energy beside many of their compounds, so one that has been made can seem unstable, most of all where that element is among its competing phases.", "r²SCAN can give a metal moments that are too large, or that the real one lacks, and can choose the wrong order."], "caution": "Some of these results are doubtful; see the notes after them.", "structure": {"cell": {"a": 2.757, "c": 6.59}, "sites": [["Co", "2g", 0, 0, 0.2646], ["W", "1c", 0.5, 0.5, 0], ["Ga", "1d", 0.5, 0.5, 0.5]], "relaxed_in": "r²SCAN", "starting_structure": "a calculated one from the Alexandria database"}, "values": {"sites": {"Co": {"Vzz_1e21_V_per_m2": 0.74, "asymmetry": 0.0, "isotope": "59Co", "quadrupole_coupling_size_MHz": 7.53, "highest_NQR_line_MHz": 1.61}, "W": {"Vzz_1e21_V_per_m2": 12.0, "asymmetry": 0.0}, "Ga": {"Vzz_1e21_V_per_m2": -1.43, "asymmetry": 0.0, "Vzz_axis": "along c", "isotope": "69Ga", "quadrupole_coupling_size_MHz": 5.93, "highest_NQR_line_MHz": 2.97}}}, "ground_state": {"method": "r²SCAN", "program": "dft", "energy_above_hull_meV_per_atom": 47, "magnetic_order": "antiferromagnetic"}, "notes_on_the_results": {"notes": ["By Löwdin's projections, Ga's p orbital along the axis of Vzz holds 0.98 electrons, and the two across it 0.83 each on average. These counts move charge from anions to cations, so they compare only between sites with like neighbours, and to about 0.03 electron. In our tests an imbalance of under 0.2 electron followed the gradient poorly.", "At Co and W, a coarser mesh of k-points may change the gradient by up to a quarter, or by 0.04 × 10²¹ V/m² where it is small."]}, "run_times": {"this_property": ["r²SCAN single point with electric field gradients, 2 runs (8 atoms, spin-polarised): 27 s (1,944 k-points) and 42 s (3,969 k-points) on 16 vCPUs (AMD EPYC).", "r²SCAN single point (8 atoms, 972 k-points, spin-polarised): 58 s on 4 vCPUs (AMD EPYC).", "Together these used 22 vCPU-minutes."]}}